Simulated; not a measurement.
{"formula": "CaAg2MgF6", "space_group": "P2_1/c", "property": "Seebeck coefficient against doping and temperature", "of": {"carriers": "electrons"}, "method": {"name": "Boltzmann equation at a constant relaxation time, on HSE06's bands with spin–orbit coupling, as our own script fitted them to its levels and r²SCAN's", "program": "The DFT code and BoltzTraP2 26.3.1", "known_error": "In our only tests with gaps over 1 eV in r²SCAN, on three oxides and TiCoSb, whose gaps reach 2.2 eV, it fell short of all 14 measured coefficients, typically by a third. Our checks add no k-points between the lines that a note describes, so a value can occasionally be off by several times what they show, above all where many bands cross near an edge, as in a supercell."}, "notes": ["Each mass is that of one parabolic band with as many electrons and the same conductivity or Seebeck coefficient.", "The values without an axis are for grains of all orientations side by side. In so low a symmetry the axes are the conductivity's principal ones, which are found anew at each doping and temperature.", "While one sign of carrier conducts, the coefficient depends on how the relaxation time changes with energy, and not on its length. The second set of values has scattering in proportion to the density of states, which in doped crystals missed measurements by more, nearly always falling short, and sometimes had the wrong sign.", "The highest power factor is sought among the dopings of 10¹⁷ to 10²¹ per cm³ that give the coefficient the carriers' own sign, and leave the Fermi level within 0.5 eV of the gap.", "Doping only moves the Fermi level in the static crystal's bands, which is crude at 10²¹ per cm³. Phonon drag and polarons are left out, and whether the crystal can be so doped or so heated isn't calculated.", "The remaining notes are on the crystal's structure and ground state.", "r²SCAN puts Cu's and Ag's filled d levels too high, so such a compound's gap is typically 1 to 2 eV too narrow, and can close."], "values": {"net_doping_per_cm3": [1e+18, 1e+19, 1e+20, 1e+21], "seebeck_coefficient_microvolt_per_K": {"300 K": [-410, -219, -71, null], "600 K": [-500, -304, -128, null], "900 K": [-553, -356, -171, null]}, "seebeck_coefficient_with_scattering_by_density_of_states_microvolt_per_K": {"300 K": [-365, -178, -48, null], "600 K": [-454, -260, -94, null], "900 K": [-506, -310, -131, null]}, "seebeck_coefficient_by_axis_microvolt_per_K": {"best conducting": {"300 K": [null, null, null, null], "600 K": [null, null, null, null], "900 K": [null, null, -171, null]}, "second": {"300 K": [-410, null, -71, null], "600 K": [-500, -304, -128, null], "900 K": [-553, -356, -171, null]}, "third": {"300 K": [-410, null, null, null], "600 K": [-500, -304, -128, null], "900 K": [-553, -356, -171, null]}}, "conductivity_over_relaxation_time_1e18_per_ohm_m_s": {"300 K": [null, null, null, null], "600 K": [null, null, 5.1, null], "900 K": [0.052, 0.52, 5.1, null]}, "conductivity_over_relaxation_time_by_axis_1e18_per_ohm_m_s": {"best conducting": {"300 K": [null, null, null, null], "600 K": [null, null, null, null], "900 K": [null, null, 5.2, null]}, "second": {"300 K": [0.053, null, 5.2, null], "600 K": [0.052, 0.52, 5.1, null], "900 K": [0.052, 0.51, 5.1, null]}, "third": {"300 K": [0.052, null, null, null], "600 K": [0.051, 0.51, 5.0, null], "900 K": [0.051, 0.51, 5.0, null]}}, "fermi_level_above_the_conduction_band_bottom_eV": {"300 K": [-0.06, 0.01, 0.14, null], "600 K": [-0.17, -0.04, 0.13, null], "900 K": [-0.3, -0.12, 0.1, null]}, "conductivity_mass_in_electron_masses": {"300 K": [null, null, null, null], "600 K": [null, null, 0.55, null], "900 K": [0.55, 0.55, 0.55, null]}, "seebeck_mass_in_electron_masses": {"300 K": [0.52, 0.52, 0.53, null], "600 K": [0.53, 0.53, 0.53, null], "900 K": [0.53, 0.53, 0.53, null]}, "highest_power_factor_over_relaxation_time_1e10_W_per_m_K2_s": {"300 K": null, "600 K": null, "900 K": 15}, "doping_at_that_power_factor_per_cm3": {"300 K": null, "600 K": null, "900 K": 2e+20}, "seebeck_coefficient_at_that_power_factor_microvolt_per_K": {"300 K": null, "600 K": null, "900 K": -131}, "gap_of_these_bands_eV": 4.2}, "structure": {"cell": {"a": 5.703, "b": 5.812, "c": 9.879, "beta": 124.78}, "sites": [["Ag", "4e", 0.2645, 0.0446, 0.7503], ["Ca", "2a", 0, 0, 0], ["Mg", "2d", 0.5, 0, 0.5], ["F", "4e", 0.1645, 0.0345, 0.2668], ["F", "4e", 0.2759, 0.6937, 0.0524], ["F", "4e", 0.3682, 0.2223, 0.0569]], "relaxed_in": "r²SCAN", "starting_structure": "a calculated one from the Alexandria database"}, "ground_state": {"method": "r²SCAN", "program": "dft", "energy_above_hull_meV_per_atom": 37, "magnetic_order": "none"}, "notes_on_the_results": {"notes": ["The bands are r²SCAN's, corrected by a fit to HSE06's own levels at 38 k-points. Near the edges the fit misses a point that is left out of it by about 1 meV, on average.", "The bands have a gap of 4.20 eV, against a gap of 2.69 eV in r²SCAN with spin–orbit coupling.", "Within 0.3 eV of their bottom, the conduction bands have minima at Γ (one valley).", "The sums count the calculated bands' states within 1.2 eV of the band edges, with BoltzTraP2's limit on the Fermi function's argument (fd._FD_XMAX) set to 60. For the second set, our script finds the mean squared velocity at each energy in bins of 0.005 meV, on up to eight randomly shifted k-meshes.", "BoltzTraP2 interpolated the bands from 454 k-points that symmetry leaves distinct, and misses further points near the edges by about 1 meV. The crystal's lattice planes lie up to 8.1 Å apart, so each k-point near a band edge was put on a line of 12 across the zone, at right angles to those planes. As a check, the sums were repeated with lines of half as many, and with a Fourier series that is smoother from one line to the next, each time with other random shifts. That changes the given tables of Seebeck coefficients and conductivities by 5% or less, with a coefficient's size taken as at least 86 μV/K and at most 500. Any that it changes by over 5%, or doesn't give, is null, as is an axis's coefficient wherever its conductivity is. So is any mass or power factor that rests on one, or itself changes by over 10%, or whose best doping isn't settled.", "A Seebeck coefficient is also null where the Fermi level would lie over 0.5 eV beyond the gap, which wasn't calculated."]}, "run_times": {"this_property": ["r²SCAN+SOC single point with band energies, 5 runs (20 atoms, 36 k-points): from 17 s (bands at 8 k-points) to 59 s (bands at 43 k-points) on 16 vCPUs, summing to 2.9 min.", "Gaussian-process model of a hybrid's correction to the bands, 3 runs: 1 to 3 s each on 4 vCPUs (AMD EPYC), summing to 6 s.", "HSE06+SOC single point with band energies, 4 runs (20 atoms, 18 k-points, light settings): from 95 s (bands at 6 k-points) to 2.9 min (bands at 9 k-points) on 32 vCPUs (Intel Xeon), summing to 8.3 min.", "r²SCAN+SOC single point with band energies, 5 runs (20 atoms, 36 k-points): from 38 s to 84 s (both of those: bands at 65 k-points) on 16 vCPUs (Intel Xeon), summing to 4.9 min.", "BoltzTraP2, band interpolation and Boltzmann transport, 3 runs (20 atoms, 22 bands): from 62 s (454 irreducible k-points) to 69 s (307 irreducible k-points) on 4 vCPUs (AMD EPYC), summing to 3.3 min.", "BoltzTraP2, band interpolation and search for valleys (20 atoms, 22 bands, 134 irreducible k-points): 8 s on 4 vCPUs (AMD EPYC).", "Together these used 6.7 vCPU-hours."]}}